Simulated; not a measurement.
{"material": "amorphous Si oxynitride with 55% N", "nominal_atomic_percent": {"N": 33.59, "O": 27.48, "Si": 38.93}, "how_its_cells_were_made": "The learned potential PET-MAD-S 1.6 cooled 6 melts of about 101 atoms (starting temperature 3900 to 4200 K) at 85 to 92 K/ps, with its pressure corrected to DFT's, to 45% of their starting temperature, and then to 300 K in a few ps. VASP, in r²SCAN+rVV10 without spin, then relaxed each glass's atoms and volume at 0 K. Springs kept the hot anions from pairing. So fast a quench leaves more disorder than a real glass has, and the composition may really crystallise or unmix.", "cell": "Number 5 of 6. One cell's values scatter about the glass's.", "atoms_in_the_cell": {"N": 34, "O": 27, "Si": 39}, "structure": {"method": "A learned potential's quench, last relaxed in r²SCAN+rVV10 by our DFT code.", "cubic_cell_side_angstrom": 10.495, "positions_angstrom": {"N": [[6.82, 4.75, 5.44], [0.62, 3.21, 5.79], [5.93, 2.03, 5.72], [5.76, 4.64, 10.47], [9.51, 5.53, 6.34], [0.36, 7.85, 7.32], [7.16, 0.73, 2.32], [4.26, 5.89, 5.3], [2.76, 8.81, 8.45], [1.58, 1.82, 7.86], [0.07, 10.35, 9.19], [7.85, 8.26, 1.96], [5.32, 1.93, 0.45], [5.12, 4.42, 2.85], [2.13, 1.57, 4.98], [4.35, 10.45, 4.64], [4.82, 9.82, 1.96], [3.81, 0.72, 7.14], [6.48, 8.7, 4.35], [3.28, 3.6, 6.48], [2.79, 8.39, 5.74], [9.64, 0.07, 2.23], [0.06, 9.37, 4.59], [2.07, 10.34, 2.79], [8.45, 2.96, 6.62], [3.0, 8.43, 0.9], [6.7, 3.07, 8.32], [4.05, 7.85, 3.35], [2.4, 4.04, 3.6], [7.27, 7.26, 6.72], [4.13, 1.78, 2.84], [3.95, 2.83, 9.09], [5.43, 9.46, 6.79], [9.6, 2.6, 9.13]], "O": [[3.82, 6.5, 9.74], [8.37, 8.74, 8.63], [6.35, 6.34, 3.35], [2.65, 6.16, 7.53], [5.38, 6.78, 1.19], [2.89, 0.72, 0.3], [7.72, 5.04, 1.78], [1.19, 2.72, 10.2], [9.97, 4.65, 0.53], [6.35, 7.08, 9.27], [0.45, 4.96, 8.55], [8.49, 6.89, 4.39], [5.06, 5.24, 7.88], [8.05, 0.73, 8.26], [8.13, 9.68, 6.04], [9.05, 2.87, 2.34], [10.0, 0.84, 6.45], [1.72, 6.54, 4.28], [8.87, 6.32, 8.75], [3.15, 3.47, 1.1], [1.37, 10.03, 6.78], [1.3, 7.18, 9.87], [10.28, 5.05, 3.04], [0.53, 8.33, 1.87], [1.87, 6.04, 1.72], [8.1, 10.28, 0.1], [8.8, 1.21, 4.4]], "Si": [[2.66, 7.14, 8.85], [3.07, 10.05, 1.42], [7.66, 7.34, 8.38], [3.24, 7.14, 4.67], [9.21, 4.43, 1.94], [6.07, 5.27, 1.61], [3.23, 2.25, 7.67], [0.44, 9.66, 2.87], [6.76, 3.25, 6.43], [10.18, 6.26, 7.78], [1.39, 5.38, 3.14], [3.81, 5.19, 6.84], [0.06, 3.89, 9.75], [3.73, 3.45, 2.61], [8.22, 2.32, 8.2], [5.14, 0.65, 6.07], [8.67, 1.38, 2.82], [2.19, 3.29, 5.14], [6.77, 8.76, 6.04], [7.99, 6.08, 5.71], [1.08, 8.65, 5.83], [0.53, 1.58, 9.14], [3.58, 2.22, 0.14], [1.06, 9.25, 8.24], [5.55, 1.06, 1.9], [5.57, 5.26, 4.33], [3.65, 9.46, 7.05], [8.14, 9.83, 1.64], [1.0, 1.43, 6.29], [9.29, 10.46, 5.3], [5.28, 5.87, 9.4], [1.59, 7.47, 0.99], [3.1, 0.79, 3.85], [8.79, 10.15, 9.18], [5.62, 3.09, 9.64], [5.01, 9.24, 3.73], [4.42, 7.94, 1.69], [7.42, 7.62, 3.39], [9.73, 3.89, 6.22]]}}, "density": {"method": "The volume that VASP's r²SCAN+rVV10 gave after the learned potential's quench.", "known_error": "It was 4% from the measured density (root mean square) in 45 oxide glasses and dense films.", "g_per_cm3": 2.88}, "thermal_conductivity": {"method": "Calculated by the harmonic theory of Allen and Feldman, in r²SCAN+rVV10 without spin, by our plane-wave PAW DFT code. That relaxed the cell's atoms again at its volume, to 0.003 eV/Å, and found its force constants by perturbation theory, at 500 eV and Γ. They were interpolated to 4×4×4 wavevectors, with the long-ranged forces of the Born charges. A mode's diffusivity sums its couplings to the others by the heat flux, and we gave that sum's delta function a Gaussian's standard deviation of 1.7 meV, which is four spacings of the lower half of the modes. The modes have Bose–Einstein statistics, and the structure is frozen at every temperature. Anharmonicity, the long free paths of sound waves, any electrons' heat and a film's interfaces are left out.", "known_error": "It usually reads low, and it failed its check on films. For about 55 bulk oxide glasses at room temperature, it gave a median 0.8 of the measured value, and 0.65 to 1.1 for eight in ten. About a quarter of those were measured as diffusivities, which we multiplied by our own heat capacities. For 19 oxide and nitride films the median was 0.8 too, but that range was 0.5 to 1.6, and it predicted the changes between one laboratory's films no better than assuming none. In–Zn and In–Ga–Zn oxides read 0.45 to 0.75, and no oxide of Hf or Zr could be checked. Other temperatures are nearly unchecked, and the cold values can be much lower still, as Si₃N₄'s was at 100 K.", "cautions": ["Some of these results are doubtful; see the notes after them."], "at_300_k_w_per_m_k": 1.24, "along_x_y_and_z_at_300_k_w_per_m_k": [1.21, 1.33, 1.17], "by_temperature_w_per_m_k": {"100 K": 0.478, "150 K": 0.751, "200 K": 0.961, "250 K": 1.12, "300 K": 1.24, "400 K": 1.4, "500 K": 1.5, "600 K": 1.57}, "notes_on_the_results": {"cautions": ["In this cell, halving or doubling the Gaussian changes the value at 100 K by 14%."]}}, "dielectric_response": {"method": "Perturbation theory in r²SCAN+rVV10 by our DFT code, on a shifted 2×2×2 mesh, with the ions' part from the harmonic modes at Γ. One soft mode can dominate that part in a cell.", "known_error": "These weren't themselves checked against measurements. In 356 oxide cells both constants were a median 2% above those of a method in VASP, whose static constant erred by about 25% against measured oxides. That one was 1.6 to 1.8 times too high for five of nine films with much La or Zr, and only 0.4 to 0.6 of the four highest measured constants, those of Nb₂O₅, SrTa₂O₆, LaLuO₃ and a bismuth borate.", "electronic_dielectric_constant": 3.34, "static_dielectric_constant": 7.12, "mean_born_charges_e": {"N": -2.27, "O": -1.9, "Si": 3.29}}, "run_times": ["r²SCAN+rVV10 relaxation, perturbation theory with a field and Allen–Feldman sums in our DFT code (100 atoms): 407 s on 16 vCPUs (AMD EPYC)."]}